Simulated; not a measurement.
{"formula": "Nb4Ga2N", "space_group": "Pbam", "property": "electric field gradients and quadrupole couplings", "method": {"name": "r²SCAN", "program": "dft", "known_error": "In our tests on 74 crystals, 83 quadrupole couplings of various elements lay typically 10% from the measured ones, and within 25% four times in five, though small ones can be far off."}, "notes": ["The gradients are for atoms at rest. Vzz is the tensor's principal value of largest size. A coupling is the size of eQVzz/h, for the isotope's tabulated quadrupole moment Q (Stone, IAEA, INDC(NDS)-0833, 2021). A site's number counts its element's sites in the structure's order."], "caution": "Some of these results are doubtful; see the notes after them.", "values": {"sites": {"Nb1": {"Vzz_1e21_V_per_m2": 7.1, "asymmetry": 0.53, "isotope": "93Nb", "quadrupole_coupling_size_MHz": 54.9, "highest_NQR_line_MHz": 8.94}, "Nb2": {"Vzz_1e21_V_per_m2": 8.24, "asymmetry": 0.18, "isotope": "93Nb", "quadrupole_coupling_size_MHz": 63.7, "highest_NQR_line_MHz": 10.6}, "Ga": {"Vzz_1e21_V_per_m2": -8.89, "asymmetry": 0.71, "Vzz_axis": "at 87° to its shortest bond (to Ga)", "isotope": "69Ga", "quadrupole_coupling_size_MHz": 36.8, "highest_NQR_line_MHz": 19.9}, "N": {"Vzz_1e21_V_per_m2": 0.46, "asymmetry": 0.22, "isotope": "14N", "quadrupole_coupling_size_MHz": 0.229, "highest_NQR_line_MHz": 0.185}}}, "structure": {"cell": {"a": 7.201, "b": 9.899, "c": 3.086}, "sites": [["Nb", "4g", 0.1795, 0.0793, 0], ["Nb", "4h", 0.1381, 0.8037, 0.5], ["Ga", "4g", 0.0615, 0.372, 0], ["N", "2b", 0, 0, 0.5]], "relaxed_in": "r²SCAN", "starting_structure": "a calculated one from the Alexandria database"}, "ground_state": {"method": "r²SCAN", "program": "dft", "energy_above_hull_meV_per_atom": 130, "magnetic_order": "none"}, "notes_on_the_results": {"notes": ["By Löwdin's projections, Ga's p orbital along the axis of Vzz holds 0.91 electrons, and the two across it 0.72 each on average. These counts move charge from anions to cations, so they compare only between sites with like neighbours, and to about 0.03 electron. In our tests an imbalance of under 0.2 electron followed the gradient poorly.", "At Nb1, Nb2 and N, a coarser mesh of k-points may change the gradient by up to a quarter, or by 0.04 × 10²¹ V/m² where it is small."]}, "run_times": {"this_property": ["r²SCAN single point with electric field gradients, 2 runs (14 atoms): 8 s (384 k-points) and 21 s (900 k-points) on 16 vCPUs.", "r²SCAN single point (14 atoms, 384 k-points): 22 s on 16 vCPUs (Intel Xeon).", "Together these used 14 vCPU-minutes."]}}